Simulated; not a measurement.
{"formula": "Sr4O(SeO3)Se2", "space_group": "Pm", "property": "phonon spectrum", "method": {"name": "harmonic phonons by finite displacements in r²SCAN", "program": "Our DFT code for the forces and phonopy 4.13 for the interpolation, with our own scripts for the force constants and sums", "known_error": "In our tests of r²SCAN, 11 of 136 crystals with a measured structure had an imaginary mode, and in 7 crystals whose lowest mode was at 20i to 73i cm⁻¹, VASP's lay within 9 cm⁻¹ of it."}, "notes": ["The force constants are from frozen waves at 8 distinct wavevectors, on a superlattice that is at least 8 Å across.", "The LO–TO splitting is from Born charges and ε∞ found by perturbation theory in our DFT code with r²SCAN.", "The optical frequencies at Γ are without the shift of the longitudinal modes.", "The zone's boundary is listed only where a wave doubles the cell.", "The dispersion's lines are in the reciprocal axes of the conventional cell, and run from Γ up to the wave that doubles the primitive cell. A point with * is interpolated, which is least sure for the lowest branches, and can make a real mode imaginary. At ζ = 0 the longitudinal modes have their shift for that direction. On a superlattice under 10 Å across, a low mode with * can be off by half or more, as one was in our test of HfVGe.", "A negative frequency is an imaginary one.", "Wavevectors q are in the reciprocal axes of the conventional cell.", "The remaining notes are on the crystal's structure and ground state.", "The gap in r²SCAN is typically 20 to 30% too narrow, by our tests."], "caution": "Some of these results are doubtful; see the notes after them.", "structure": {"cell": {"a": 4.202, "b": 9.215, "c": 6.625, "beta": 108.35}, "sites": [["Sr", "1a", 0, 0, 0], ["Sr", "1b", 0.0506, 0.5, 0.0975], ["Sr", "2c", 0.7482, 0.2758, 0.4988], ["O", "1a", 0.8819, 0, 0.5886], ["O", "1b", 0.6701, 0.5, 0.332], ["O", "2c", 0.1809, 0.1422, 0.3557], ["Se", "1a", 0.2561, 0, 0.5379], ["Se", "2c", 0.4516, 0.2586, 0.8931]], "relaxed_in": "r²SCAN", "starting_structure": "a calculated one from the Alexandria database"}, "values": {"has_imaginary_modes": true, "most_imaginary_frequency_cm-1": -20, "most_imaginary_at": "q = (0, 0, 1/2)", "highest_frequency_cm-1": 772, "optical_frequencies_at_gamma_cm-1": [63, 69, 75, 78, 85, 87, 106, 107, 109, 112, 116, 124, 126, 129, 131, 154, 181, 182, 198, 244, 247, 278, 327, 392, 406, 451, 464, 661, 665, 714], "highest_longitudinal_frequency_at_gamma_cm-1": 732, "frequencies_at_zone_boundary_cm-1": {"q = (0, 0, 1/2)": [-20, 46, 55, 60, 64, 76, 79, 85, 85, 104, 105, 108, 110, 119, 129, 130, 137, 146, 155, 173, 188, 208, 247, 248, 280, 355, 395, 405, 454, 474, 643, 688, 717], "q = (0, 1/2, 0)": [26, 42, 46, 53, 67, 71, 82, 88, 91, 101, 106, 108, 110, 114, 134, 137, 142, 144, 146, 161, 182, 207, 243, 249, 286, 327, 404, 417, 451, 497, 660, 687, 714], "q = (0, 1/2, 1/2)": [30, 44, 52, 60, 63, 66, 84, 88, 98, 105, 107, 109, 117, 118, 129, 134, 135, 146, 149, 157, 182, 212, 245, 251, 281, 344, 399, 415, 455, 467, 644, 678, 715], "q = (1/2, 1/2, 1/2)": [51, 66, 74, 85, 89, 89, 98, 104, 105, 110, 115, 118, 122, 127, 129, 132, 153, 163, 167, 182, 207, 234, 251, 255, 271, 309, 413, 420, 443, 470, 638, 663, 772], "q = (1/2, 1/2, 0)": [55, 70, 72, 75, 85, 86, 88, 100, 107, 107, 117, 122, 122, 124, 130, 130, 154, 163, 179, 186, 202, 233, 255, 256, 273, 306, 417, 418, 436, 472, 638, 661, 771], "q = (1/2, 0, 1/2)": [56, 60, 73, 85, 87, 90, 98, 100, 105, 109, 115, 116, 126, 128, 133, 138, 152, 156, 167, 174, 215, 235, 249, 261, 270, 309, 398, 422, 458, 464, 637, 664, 772], "q = (1/2, 0, 0)": [58, 67, 72, 80, 81, 87, 89, 101, 107, 110, 115, 117, 126, 128, 129, 132, 152, 157, 177, 179, 211, 234, 254, 260, 271, 310, 402, 424, 454, 461, 637, 661, 772]}, "dispersion_cm-1": {"(ζ, 0, 0)": {"ζ = 0": [0, 0, 0, 63, 71, 75, 79, 87, 87, 106, 108, 112, 113, 116, 125, 126, 129, 146, 181, 182, 194, 212, 247, 250, 278, 333, 392, 411, 463, 464, 663, 665, 732], "ζ = 1/4*": [42, 47, 63, 73, 78, 79, 93, 95, 99, 105, 110, 110, 121, 122, 125, 135, 137, 168, 176, 180, 195, 236, 240, 247, 275, 322, 397, 418, 459, 462, 650, 662, 753], "ζ = 1/2": [58, 67, 72, 80, 81, 87, 89, 101, 107, 110, 115, 117, 126, 128, 129, 132, 152, 157, 177, 179, 211, 234, 254, 260, 271, 310, 402, 424, 454, 461, 637, 661, 772]}, "(0, ζ, 0)": {"ζ = 0": [0, 0, 0, 63, 69, 75, 78, 85, 94, 107, 107, 109, 113, 119, 124, 129, 131, 150, 154, 182, 182, 198, 244, 249, 285, 327, 406, 415, 451, 496, 661, 686, 714], "ζ = 1/4*": [16, 23, 39, 59, 61, 79, 81, 86, 94, 102, 105, 107, 111, 118, 128, 132, 136, 148, 152, 170, 182, 204, 243, 249, 285, 327, 405, 416, 451, 496, 660, 686, 714], "ζ = 1/2": [26, 42, 46, 53, 67, 71, 82, 88, 91, 101, 106, 108, 110, 114, 134, 137, 142, 144, 146, 161, 182, 207, 243, 249, 286, 327, 404, 417, 451, 497, 660, 687, 714]}, "(0, 0, ζ)": {"ζ = 0": [0, 0, 0, 63, 69, 75, 83, 86, 87, 106, 107, 112, 112, 116, 126, 127, 131, 153, 155, 181, 190, 199, 246, 247, 278, 357, 392, 408, 464, 474, 665, 688, 718], "ζ = 1/4*": [27, 30, 42, 49, 66, 77, 80, 82, 91, 105, 107, 110, 111, 117, 119, 131, 139, 151, 155, 180, 184, 205, 247, 248, 279, 356, 393, 406, 459, 474, 654, 688, 717], "ζ = 1/2": [-20, 46, 55, 60, 64, 76, 79, 85, 85, 104, 105, 108, 110, 119, 129, 130, 137, 146, 155, 173, 188, 208, 247, 248, 280, 355, 395, 405, 454, 474, 643, 688, 717]}}, "density_of_states": {"bin_width_cm-1": 40, "percent_of_modes": [2, 12, 25, 15, 8, 6, 7, 2, 2, 1, 5, 6, 0, 0, 0, 1, 5, 1, 2, 1], "percent_imaginary": 0.1}, "mean_frequency_cm-1": null, "zero_point_energy_meV_per_atom": null, "vibrational_entropy_J_per_K_mol_atoms": null, "isochoric_heat_capacity_J_per_K_mol_atoms": null}, "ground_state": {"method": "r²SCAN", "program": "our DFT code", "energy_above_hull_meV_per_atom": 116, "magnetic_order": "none"}, "notes_on_the_results": {"notes": ["There are imaginary modes at 1 of the 8 wavevectors that were calculated. The lowest calculated mode is 20i cm⁻¹ at q = (0, 0, 1/2). It has 69% of its kinetic energy on Sr and 26% on Se. Sr moves furthest. So the crystal would probably distort at 0 K, unless zero-point motion prevents it. Heat can make such a structure stable, which harmonic phonons can't show.", "The sums over the modes don't count as values, since they need every mode to be real. With every imaginary mode taken as a real one of the same size, the sums over the zone give a mean frequency of 226 cm⁻¹, a zero-point energy of 42.1 meV per atom, and at 298 K an entropy of 32.0 and a heat capacity of 21.8 J/(K·mol of atoms). The lowest gap in the spectrum runs from 262 to 270 cm⁻¹."]}, "run_times": {"this_property": ["Our DFT code, r²SCAN single point, 39 runs (11 atoms, 96 k-points): 33 to 50 s each on 4 vCPUs (Intel Xeon), summing to 25 min.", "Our DFT code, r²SCAN single point, 129 runs (22 atoms, 48 k-points): 10 to 75 s each on 16 vCPUs, summing to 59 min.", "Our DFT code, r²SCAN DFPT permittivity and Born charges with their ground state (11 atoms, 60 k-points, further k-points of its own for the field's response): 30 s on 16 vCPUs (Intel Xeon).", "phonopy, phonon spectrum and thermal properties from given force constants (11 atoms): 3 s on 4 vCPUs (AMD EPYC).", "phonopy, phonon density of states from given force constants (11 atoms): 2 s on 4 vCPUs (AMD EPYC).", "phonopy, phonon dispersion from given force constants (11 atoms): 1 s on 4 vCPUs (AMD EPYC).", "Together these used 17 vCPU-hours."]}}